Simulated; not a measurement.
{"formula": "La2O3", "space_group": "P-3m1", "property": "a dopant's or impurity's charge states, levels and formation energy", "of": {"defect": "Ru on La's site"}, "series": ["Guests on La's site in La2O3 (P-3m1)", "Ru on La's site in different crystals"], "results": {"r²SCAN": {"method": {"name": "r²SCAN supercell at one k-point, searched from several starting structures in PBEsol, corrected for its size, and set against HSE06's band edges, with the energies of the states that are stable or nearly so from a larger supercell of 120 atoms", "program": "VASP 6.6.1 for the supercells and the alignment of the band edges, and our DFT code for the host's permittivities, gap in HSE06 and competing phases, with our own scripts for the search, the relaxations and the size correction", "known_error": "As it's run here, against 33 measured levels of 4d and 5d metals on a site (21 in Si or Ge), this method was 0.18 eV off on average, or 14% of the gap (35% at worst), and mostly too high, where guessing mid-gap is 26% off. Any that it didn't find in the gap (5) count as at its edge. That passed our mark. The tests of the method as it's run here weren't blind: the calculation, and our rules for which values count, were refined after results on those cases had been seen, though nothing was fitted to them. Formation energies were checked only for 8 interstitial 3d metals in Si, and were 0.43 eV (16%) from measured ones on average, and mostly too low.", "formation_energies": "They are VASP's, all lowered by 0.17 eV, which is our DFT code's difference from it on single points at a charge of 0, each with its own elements. That is because VASP's PAW files here are lighter. At a charge of +5 the shifted energy still lies about 0.23 eV above our DFT code's."}, "values": {"host_band_gap_in_HSE06_eV": 5.28, "stable_charges": [3, 2, 0, -1, -2, -3], "further_charges_may_be_stable": true, "transition_levels": [{"charges": "+3/+2", "above_valence_band_eV": 0.87, "below_conduction_band_eV": 4.41}, {"charges": "+2/0", "above_valence_band_eV": 2.2, "below_conduction_band_eV": 3.08}, {"charges": "0/-1", "above_valence_band_eV": 3.14, "below_conduction_band_eV": 2.14}, {"charges": "-1/-2", "above_valence_band_eV": 3.74, "below_conduction_band_eV": 1.54}, {"charges": "-2/-3", "above_valence_band_eV": 4.11, "below_conduction_band_eV": 1.17}], "formation_energy_with_fermi_level_at_valence_band_top_eV": {"+3": 2.65, "+2": 3.52, "+1": 5.86, "0": 7.93, "-1": 11.07, "-2": 14.81, "-3": 18.92}, "formation_energy_with_fermi_level_in_mid_gap_eV": 7.93, "growth_for_these_energies": {"chemical_potentials_from_elements_at_0_K_eV": {"Ru": 0.0, "La": 0.0}}, "unpaired_electrons": {"+3": 2, "+2": 3, "0": 3, "-1": 2, "-2": 1, "-3": 0}, "capture_of_a_carrier": {"charge_before": 2, "captures": "electron", "zero_phonon_line_eV": 2.94, "relaxation_energy_eV": 0.86, "mean_phonon_energy_meV": 62, "huang_rhys_factor": 13.9, "classical_barrier_to_nonradiative_capture_eV": 1.26, "emission_peak_if_radiative_eV": 2.08, "emission_width_at_300_K_eV": 0.6}}, "bader_charges": {"method": "Bader's partition of r²SCAN's density in our DFT code, on VASP's structures and spins, in units of e. They are usually much smaller than formal charges.", "by_the_cell's_charge": {"+5": {"guest": 2.21, "atom_that_it_replaces": 2.09, "nearest_neighbours": [{"element": "O", "count": 6, "mean_charge": -1.02, "in_the_perfect_crystal": -1.4}]}, "+3": {"guest": 2.18, "atom_that_it_replaces": 2.09, "nearest_neighbours": [{"element": "O", "count": 5, "mean_charge": -1.06, "in_the_perfect_crystal": -1.38}]}, "+2": {"guest": 2.1, "atom_that_it_replaces": 2.09, "nearest_neighbours": [{"element": "O", "count": 6, "mean_charge": -1.21, "in_the_perfect_crystal": -1.4}]}, "0": {"guest": 1.39, "atom_that_it_replaces": 2.09, "nearest_neighbours": [{"element": "O", "count": 4, "mean_charge": -1.25, "in_the_perfect_crystal": -1.39}]}, "−1": {"guest": 0.99, "atom_that_it_replaces": 2.09, "nearest_neighbours": [{"element": "O", "count": 4, "mean_charge": -1.29, "in_the_perfect_crystal": -1.39}]}, "−2": {"guest": 0.61, "atom_that_it_replaces": 2.09, "nearest_neighbours": [{"element": "O", "count": 4, "mean_charge": -1.32, "in_the_perfect_crystal": -1.39}]}, "−3": {"guest": 0.26, "atom_that_it_replaces": 2.09, "nearest_neighbours": [{"element": "O", "count": 4, "mean_charge": -1.33, "in_the_perfect_crystal": -1.39}]}}}, "second_code": {"method": "Our DFT code repeated the stable states in r²SCAN as single points on VASP's structures and spins, with its own PAW files and its own energies of the elements. It then searched each for a lower electronic state, with the spin free and the atoms held. The structures, the band edges, any change in a larger supercell and any hydrogen-like estimate are taken from the first calculation, so those aren't checked.", "levels_above_valence_band": {"(+3/+2)": {"VASP_eV": 0.87, "dft_eV": 0.98, "difference_as_percent_of_the_gap": 2.0}, "(+2/0)": {"VASP_eV": 2.2, "dft_eV": 2.25, "difference_as_percent_of_the_gap": 0.9}, "(0/−1)": {"VASP_eV": 3.14, "dft_eV": 3.14, "difference_as_percent_of_the_gap": -0.1}, "(−1/−2)": {"VASP_eV": 3.74, "dft_eV": 3.76, "difference_as_percent_of_the_gap": 0.4}, "(−2/−3)": {"VASP_eV": 4.11, "dft_eV": 4.12, "difference_as_percent_of_the_gap": 0.3}}, "formation_energy_from_the_elements_in_mid_gap": {"VASP_eV": 8.09, "dft_eV": 7.93, "difference_as_percent": -2.0}, "search_by_charge": {"+5": "It found no state more than 0.05 eV lower.", "+3": "It found no state more than 0.05 eV lower.", "+2": "It found no state more than 0.05 eV lower.", "0": "It found no state more than 0.05 eV lower.", "−1": "It found no state more than 0.05 eV lower.", "−2": "It found no state more than 0.05 eV lower.", "−3": "It found no state more than 0.05 eV lower."}}, "g0w0": {"method": "Our DFT code ran G₀W₀ from r²SCAN, without spin–orbit coupling, on the host's own cell, with a k-mesh of 5×5×4, and on the defect's closed shells, with the supercell's 60 sites and one k-point. A closed shell's quasiparticle gives the level with the atoms held, and our own code corrects that for the cell's size, taking its charge as a point. VASP's energy of the relaxation that follows is added where an electron leaves, and subtracted where one arrives. A level that takes several electrons at once is the mean of its steps. These levels weren't converged in the cell's size or checked against measurements, and a d or f level can depend strongly on the functional from which G₀W₀ starts.", "host's_gap_eV": 5.56, "levels": {"(−2/−3)": {"r²SCAN's_level_as_percent_of_HSE06's_gap": 78, "G₀W₀'s_level_above_its_valence_band_eV": 4.27, "as_percent_of_its_gap": 77, "steps": [{"from_charge": -3, "to_charge": -2, "G₀W₀'s_level_with_the_atoms_held_eV": 3.34, "change_in_a_larger_supercell_eV": 0.04}]}}}}, "HSE06": {"method": {"name": "HSE06 supercell at one k-point, with the atoms relaxed from where r²SCAN left them after a search in PBEsol, and corrected for its size, with r²SCAN's changes of energy in a larger supercell of 120 atoms", "program": "Our DFT code, after the semilocal runs in VASP 6.6.1, with our own scripts for the search, the relaxations and the size correction", "known_error": "As it's run here, against 33 measured levels of 4d and 5d metals on a site (21 in Si or Ge), this method was 0.12 eV off on average, or 10% of the gap (32% at worst), and mostly too high, where guessing mid-gap is 26% off. Any that it didn't find in the gap (6) count as at its edge. That passed our mark. The tests of the method as it's run here weren't blind: the calculation, and our rules for which values count, were refined after results on those cases had been seen, though nothing was fitted to them."}, "values": {"host_band_gap_eV": 5.23, "stable_charges": [3, 2, 0, -1, -2, -3], "further_charges_may_be_stable": true, "transition_levels": [{"charges": "+3/+2", "above_valence_band_eV": 0.79, "below_conduction_band_eV": 4.44}, {"charges": "+2/0", "above_valence_band_eV": 2.03, "below_conduction_band_eV": 3.2}, {"charges": "0/-1", "above_valence_band_eV": 3.06, "below_conduction_band_eV": 2.18}, {"charges": "-1/-2", "above_valence_band_eV": 3.79, "below_conduction_band_eV": 1.45}, {"charges": "-2/-3", "above_valence_band_eV": 4.22, "below_conduction_band_eV": 1.01}], "capture_of_a_carrier": {"charge_before": -1, "captures": "hole", "zero_phonon_line_eV": 3.06, "relaxation_energy_eV": 1.03, "mean_phonon_energy_meV": 56, "huang_rhys_factor": 18.5, "classical_barrier_to_nonradiative_capture_eV": 1.0, "emission_peak_if_radiative_eV": 2.03, "emission_width_at_300_K_eV": 0.63}}}, "DD-RSH-CAM": {"method": {"name": "DD-RSH-CAM supercell at one k-point, with the atoms relaxed from where r²SCAN left them after a search in PBEsol, and corrected for its size, with r²SCAN's changes of energy in a larger supercell of 120 atoms", "program": "Our DFT code, after the semilocal runs in VASP 6.6.1, with our own scripts for the search, the relaxations and the size correction", "known_error": "As it's run here, against 31 measured levels of 4d and 5d metals on a site (21 in Si or Ge), this method was 0.17 eV off on average, or 13% of the gap (32% at worst), and mostly too high, where guessing mid-gap is 25% off. Any that it didn't find in the gap (6) count as at its edge. That passed our mark. It gave no value for 2 more. The tests of the method as it's run here weren't blind: the calculation, and our rules for which values count, were refined after results on those cases had been seen, though nothing was fitted to them."}, "values": {"host_band_gap_eV": 6.23, "stable_charges": [5, 2, 0, -1, -2, -3], "further_charges_may_be_stable": true, "transition_levels": [{"charges": "+5/+2", "above_valence_band_eV": 1.53, "below_conduction_band_eV": 4.71}, {"charges": "+2/0", "above_valence_band_eV": 2.55, "below_conduction_band_eV": 3.68}, {"charges": "0/-1", "above_valence_band_eV": 3.87, "below_conduction_band_eV": 2.36}, {"charges": "-1/-2", "above_valence_band_eV": 4.6, "below_conduction_band_eV": 1.63}, {"charges": "-2/-3", "above_valence_band_eV": 5.11, "below_conduction_band_eV": 1.12}]}}}, "formation_energy_from_the_elements_in_mid_gap": {"about": "The guest comes from its element at 0 K, and any atom that it replaces returns to its own, so no compound limits their chemical potentials. The Fermi level is in the middle of HSE06's gap, and each method has its own lowest charge there. The elements have r²SCAN's structures and magnetic orders in each method, but for weak moments and moves worth under 0.05 eV, and any change that r²SCAN found in a larger supercell is added in each. Unless it's noted otherwise, the r²SCAN and rev-vdW-DF2 values are VASP's, shifted by our DFT code's difference from it on single points in r²SCAN. The HSE06 value comes from the same code and supercells as its levels, with no dispersion forces. The rev-vdW-DF2 value comes from single points in VASP on r²SCAN's structures and spins, at each charge within 0.5 eV of the lowest in r²SCAN. HSE06's and rev-vdW-DF2's formation energies haven't been checked against measurements. HSE06's value rests on elemental La and Ru, and a hybrid is poorly suited to a metal with partly filled d bands.", "r²SCAN": {"program": "VASP, shifted towards our DFT code", "charge": 0, "energy_eV": 7.93}, "HSE06": {"program": "our DFT code", "charge": 0, "energy_eV": 7.45, "by_charge_with_fermi_level_at_valence_band_top_eV": {"+3": 2.59, "+2": 3.38, "0": 7.45, "−1": 10.51, "−2": 14.29, "−3": 18.52}}, "rev-vdW-DF2": {"program": "VASP, shifted towards our DFT code", "charge": 0, "energy_eV": 8.29}, "agreement": {"on_the_sign": "they agree", "spread_eV": 0.84, "spread_as_percent_of_the_mean_size": 11}}, "explaining_quantities": {"about": "These are for the first supercell, and the charges that came out stable, except those whose energy is only an estimate. Each functional relaxes from the last one's structure, and stops once it's predicted to gain under 8 meV more (16 in r²SCAN, after its first step), so distances may be a few hundredths of an Å off its own minimum, or still the last one's. One k-point can split bonds that should be equal, by as much as 6% for a soft centre in a narrow gap, and so a splitting of that size doesn't show a real distortion. A guest's move off its site may be false too. Orbitals are Kohn–Sham ones at the supercell's one k-point, which misses the band edges, and count from that functional's own valence-band top with no correction for the cell's charge, so they aren't transition levels. The nearest atoms needn't all be bonded.", "host_band_edges_on_r²SCAN's_structure_with_the_mean_potentials_aligned": {"r²SCAN": {"valence_band_top_eV": 0.0, "conduction_band_bottom_eV": 4.24}, "HSE06": {"valence_band_top_eV": -0.69, "conduction_band_bottom_eV": 4.59}}, "host_static_permittivity_in_r²SCAN_principal_values": [26.0, 26.0, 26.7], "r²SCAN": {"moments_and_shares": "within VASP's atomic spheres", "nearest_atoms_of_the_replaced_atom_Å": {"O": [2.36, 2.36, 2.36, 2.45, 2.73, 2.73, 2.73]}, "by_charge": {"+5": {"is_settled": false, "nearest_atoms_Å": {"O": [1.9, 1.93, 1.95, 1.96, 1.98, 2.01, 2.85]}, "guest_off_its_site_Å": 0.5, "largest_move_of_a_host_atom_Å": 1.67, "the_cell's_moment_μB": 2, "moment_on_the_guest_μB": 1.51, "highest_filled_orbital": {"eV": 0.17, "percent_on_the_guest": 42}, "lowest_empty_orbital": {"eV": 0.51, "percent_on_the_guest": 40}}, "+3": {"nearest_atoms_Å": {"O": [1.77, 1.83, 1.83, 1.92, 2.01, 3.45, 3.49]}, "guest_off_its_site_Å": 0.45, "largest_move_of_a_host_atom_Å": 1.14, "the_cell's_moment_μB": 2, "moment_on_the_guest_μB": 1.26, "highest_filled_orbital": {"eV": 0.23, "percent_on_the_guest": 42}, "lowest_empty_orbital": {"eV": 1.23, "percent_on_the_guest": 68}}, "+2": {"nearest_atoms_Å": {"O": [2.0, 2.01, 2.01, 2.03, 2.04, 2.04], "La": [3.61]}, "guest_off_its_site_Å": 0.26, "largest_move_of_a_host_atom_Å": 1.11, "the_cell's_moment_μB": 3, "moment_on_the_guest_μB": 2.17, "highest_filled_orbital": {"eV": 0.21, "percent_on_the_guest": 43}, "lowest_empty_orbital": {"eV": 2.04, "percent_on_the_guest": 73}}, "0": {"nearest_atoms_Å": {"O": [1.94, 1.95, 1.99, 1.99, 3.39], "La": [3.29, 3.32]}, "guest_off_its_site_Å": 0.96, "largest_move_of_a_host_atom_Å": 0.38, "the_cell's_moment_μB": 3, "moment_on_the_guest_μB": 2.33, "highest_filled_orbital": {"eV": 0.93, "percent_on_the_guest": 75}, "lowest_empty_orbital": {"eV": 2.63, "percent_on_the_guest": 78}}, "-1": {"nearest_atoms_Å": {"O": [1.95, 1.95, 2.09, 2.16], "La": [3.16, 3.23, 3.3]}, "guest_off_its_site_Å": 1.07, "largest_move_of_a_host_atom_Å": 0.37, "the_cell's_moment_μB": 2, "moment_on_the_guest_μB": 1.68, "highest_filled_orbital": {"eV": 2.19, "percent_on_the_guest": 81}, "lowest_empty_orbital": {"eV": 3.14, "percent_on_the_guest": 78}}, "-2": {"nearest_atoms_Å": {"O": [2.03, 2.04, 2.15, 2.23], "La": [3.03, 3.05, 3.26]}, "guest_off_its_site_Å": 1.19, "largest_move_of_a_host_atom_Å": 0.35, "the_cell's_moment_μB": 1, "moment_on_the_guest_μB": 0.92, "highest_filled_orbital": {"eV": 2.55, "percent_on_the_guest": 78}, "lowest_empty_orbital": {"eV": 3.5, "percent_on_the_guest": 79}}, "-3": {"nearest_atoms_Å": {"O": [2.15, 2.27], "La": [2.96, 2.97, 3.07]}, "guest_off_its_site_Å": 1.3, "largest_move_of_a_host_atom_Å": 0.37, "the_cell's_moment_μB": 0, "highest_filled_orbital": {"eV": 2.66, "percent_on_the_guest": 80}, "lowest_empty_orbital": {"eV": 4.42, "percent_on_the_guest": 5}}}}, "HSE06": {"moments_and_shares": "Hirshfeld's and Voronoi's, in our DFT code", "nearest_atoms_of_the_replaced_atom_Å": {"O": [2.36, 2.36, 2.36, 2.44, 2.73, 2.73, 2.73]}, "by_charge": {"+5": {"is_settled": false, "nearest_atoms_Å": {"O": [1.88, 1.91, 1.93, 2.01, 2.02, 2.05, 2.84]}, "guest_off_its_site_Å": 0.55, "largest_move_of_a_host_atom_Å": 1.71, "the_cell's_moment_μB": 2, "moment_on_the_guest_μB": 1.94, "highest_filled_orbital": {"eV": 0.09, "percent_on_the_guest": 28}, "lowest_empty_orbital": {"eV": 2.05, "percent_on_the_guest": 4}}, "+3": {"nearest_atoms_Å": {"O": [1.75, 1.81, 1.81, 1.9, 2.0, 3.48, 3.52]}, "guest_off_its_site_Å": 0.47, "largest_move_of_a_host_atom_Å": 1.16, "the_cell's_moment_μB": 2, "moment_on_the_guest_μB": 1.25, "highest_filled_orbital": {"eV": 0.06, "percent_on_the_guest": 21}, "lowest_empty_orbital": {"eV": 2.34, "percent_on_the_guest": 58}}, "+2": {"nearest_atoms_Å": {"O": [1.99, 1.99, 1.99, 2.02, 2.02, 2.02], "La": [3.6]}, "guest_off_its_site_Å": 0.26, "largest_move_of_a_host_atom_Å": 1.12, "the_cell's_moment_μB": 3, "moment_on_the_guest_μB": 2.16, "highest_filled_orbital": {"eV": 0.05, "percent_on_the_guest": 21}, "lowest_empty_orbital": {"eV": 3.23, "percent_on_the_guest": 64}}, "0": {"nearest_atoms_Å": {"O": [1.93, 1.94, 1.97, 1.98], "La": [3.26, 3.3, 3.37]}, "guest_off_its_site_Å": 1.0, "largest_move_of_a_host_atom_Å": 0.39, "the_cell's_moment_μB": 3, "moment_on_the_guest_μB": 2.28, "highest_filled_orbital": {"eV": 0.85, "percent_on_the_guest": 65}, "lowest_empty_orbital": {"eV": 3.94, "percent_on_the_guest": 67}}, "-1": {"nearest_atoms_Å": {"O": [1.94, 1.95, 2.08, 2.15], "La": [3.15, 3.21, 3.29]}, "guest_off_its_site_Å": 1.09, "largest_move_of_a_host_atom_Å": 0.38, "the_cell's_moment_μB": 2, "moment_on_the_guest_μB": 1.63, "highest_filled_orbital": {"eV": 2.02, "percent_on_the_guest": 71}, "lowest_empty_orbital": {"eV": 4.6, "percent_on_the_guest": 63}}, "-2": {"nearest_atoms_Å": {"O": [2.03, 2.03, 2.14, 2.24], "La": [3.02, 3.04, 3.23]}, "guest_off_its_site_Å": 1.21, "largest_move_of_a_host_atom_Å": 0.36, "the_cell's_moment_μB": 1, "moment_on_the_guest_μB": 0.88, "highest_filled_orbital": {"eV": 2.57, "percent_on_the_guest": 67}, "lowest_empty_orbital": {"eV": 5.01, "percent_on_the_guest": 60}}, "-3": {"nearest_atoms_Å": {"O": [2.15, 2.27], "La": [2.95, 2.96, 3.05]}, "guest_off_its_site_Å": 1.31, "largest_move_of_a_host_atom_Å": 0.38, "the_cell's_moment_μB": 0, "highest_filled_orbital": {"eV": 2.8, "percent_on_the_guest": 72}, "lowest_empty_orbital": {"eV": 5.47, "percent_on_the_guest": 6}}}}, "DD-RSH-CAM": {"moments_and_shares": "Hirshfeld's and Voronoi's, in our DFT code", "nearest_atoms_of_the_replaced_atom_Å": {"O": [2.36, 2.36, 2.36, 2.44, 2.73, 2.73, 2.73]}, "by_charge": {"+5": {"nearest_atoms_Å": {"O": [1.85, 1.9, 1.92, 1.99, 2.01, 2.08, 2.87]}, "guest_off_its_site_Å": 0.57, "largest_move_of_a_host_atom_Å": 1.69, "the_cell's_moment_μB": 2, "highest_filled_orbital": {"eV": -0.14, "percent_on_the_guest": 9}, "lowest_empty_orbital": {"eV": 3.71, "percent_on_the_guest": 2}}, "+2": {"nearest_atoms_Å": {"O": [1.99, 1.99, 1.99, 1.99, 1.99, 1.99], "La": [3.61]}, "guest_off_its_site_Å": 0.26, "largest_move_of_a_host_atom_Å": 1.14, "the_cell's_moment_μB": 3, "moment_on_the_guest_μB": 2.32, "highest_filled_orbital": {"eV": -0.01, "percent_on_the_guest": 0}, "lowest_empty_orbital": {"eV": 4.67, "percent_on_the_guest": 65}}, "0": {"nearest_atoms_Å": {"O": [1.93, 1.93, 1.96, 1.97], "La": [3.26, 3.31, 3.37]}, "guest_off_its_site_Å": 0.99, "largest_move_of_a_host_atom_Å": 0.4, "the_cell's_moment_μB": 3, "moment_on_the_guest_μB": 2.38, "highest_filled_orbital": {"eV": 0.83, "percent_on_the_guest": 65}, "lowest_empty_orbital": {"eV": 5.44, "percent_on_the_guest": 66}}, "-1": {"nearest_atoms_Å": {"O": [1.95, 1.95, 2.08, 2.14], "La": [3.14, 3.22, 3.29]}, "guest_off_its_site_Å": 1.08, "largest_move_of_a_host_atom_Å": 0.4, "the_cell's_moment_μB": 2, "moment_on_the_guest_μB": 1.71, "highest_filled_orbital": {"eV": 2.0, "percent_on_the_guest": 71}, "lowest_empty_orbital": {"eV": 6.09, "percent_on_the_guest": 58}}, "-2": {"nearest_atoms_Å": {"O": [2.04, 2.04, 2.15, 2.25], "La": [3.04, 3.06, 3.22]}, "guest_off_its_site_Å": 1.19, "largest_move_of_a_host_atom_Å": 0.37, "the_cell's_moment_μB": 1, "moment_on_the_guest_μB": 0.93, "highest_filled_orbital": {"eV": 2.53, "percent_on_the_guest": 69}, "lowest_empty_orbital": {"eV": 6.42, "percent_on_the_guest": 31}}, "-3": {"nearest_atoms_Å": {"O": [2.12, 2.16, 2.28], "La": [2.96, 2.97, 3.05]}, "guest_off_its_site_Å": 1.29, "largest_move_of_a_host_atom_Å": 0.39, "the_cell's_moment_μB": 0, "highest_filled_orbital": {"eV": 3.04, "percent_on_the_guest": 68}, "lowest_empty_orbital": {"eV": 6.53, "percent_on_the_guest": 7}}}}}, "structure": {"host": {"relaxed_in": "r²SCAN", "relaxed_by": "our DFT code", "cell": {"a": 3.935, "c": 6.127}, "sites": [["La", "2d", "1/3", "2/3", 0.2462], ["O", "1a", 0, 0, 0], ["O", "2d", "1/3", "2/3", 0.6461]], "starting_structure": "a calculated one from the Materials Project"}, "defect_in_r²SCAN": {"supercell_vectors_Å": [[7.871, 0.0, -6.127], [-3.935, 6.816, -6.127], [3.935, 6.816, 6.127]], "the_16_nearest_atoms_from_the_guest_by_charge_Å": {"+5, not settled": [["O", -0.03, -1.54, -1.11], ["O", 1.4, 0.92, -0.96], ["O", -1.38, 0.99, -0.96], ["O", -1.46, -0.68, 1.12], ["O", 0.15, 1.4, 1.39], ["O", 1.48, -0.82, 1.09], ["O", 0.06, 2.71, 0.87], ["La", -1.92, -0.73, -2.85], ["La", 1.98, -0.77, -2.86], ["La", -2.03, -2.94, 0.39], ["O", 0.06, 0.38, -3.58], ["La", 1.92, -3.12, 0.37], ["La", 3.7, 0.19, 0.36], ["La", 0.01, 2.56, -2.7], ["La", -3.82, 0.4, 0.3], ["La", 1.94, -0.85, 3.52]], "+3": [["O", -1.5, -0.85, -0.39], ["O", 1.41, -1.11, 0.34], ["O", -0.23, 1.78, 0.35], ["O", 0.99, 0.56, -1.55], ["O", -0.37, -0.22, 1.97], ["O", -2.49, 1.4, -1.92], ["O", -0.23, -2.83, -2.01], ["La", -0.21, 2.06, 2.91], ["La", 1.65, -1.35, 2.91], ["La", 1.72, 3.29, -0.38], ["La", 3.72, -0.26, -0.25], ["La", -0.46, 2.07, -3.33], ["La", -2.27, 3.25, -0.31], ["La", -2.28, -1.28, 3.03], ["La", 1.63, -1.36, -3.39], ["La", 1.62, -3.66, -0.43]], "+2": [["O", 0.04, 1.72, 1.04], ["O", 1.47, -0.89, 1.04], ["O", -1.51, -0.83, 1.04], ["O", -0.02, -1.69, -1.12], ["O", 1.48, 0.83, -1.13], ["O", -1.46, 0.87, -1.13], ["La", -1.92, -1.12, -2.84], ["La", 1.93, -1.1, -2.84], ["La", -0.01, 2.23, -2.84], ["O", 0.0, 0.0, -3.66], ["O", 0.0, 0.0, 3.81], ["La", 1.95, -3.29, 0.27], ["La", -3.82, -0.05, 0.27], ["La", 1.87, 3.33, 0.27], ["La", -1.87, 3.36, 0.27], ["La", 3.84, -0.06, 0.28]], "0": [["O", 1.13, -1.57, 0.13], ["O", -0.77, 1.78, 0.2], ["O", 1.02, 0.6, -1.6], ["O", -0.71, -0.42, 1.81], ["La", 1.26, 3.01, -0.36], ["La", 3.26, -0.49, -0.4], ["O", -2.95, -1.64, 0.31], ["La", 1.22, -1.59, 2.73], ["La", -0.74, 1.83, 2.77], ["O", -2.96, 0.93, -2.01], ["O", 3.23, 1.81, 0.19], ["O", -0.77, -3.05, -2.05], ["O", 1.18, 2.97, 2.02], ["O", 3.19, -0.53, 1.99], ["La", -0.88, 1.79, -3.31], ["La", 1.13, -1.66, -3.31]], "-1": [["O", 1.09, -1.62, 0.09], ["O", -0.86, 1.75, 0.16], ["O", -0.86, -0.51, 1.84], ["O", 1.09, 0.63, -1.75], ["La", 1.19, 2.91, -0.37], ["La", 3.16, -0.49, -0.42], ["La", 1.11, -1.61, 2.67], ["La", -0.83, 1.74, 2.7], ["O", -3.06, -1.73, 0.26], ["O", 3.19, 1.79, 0.22], ["O", 1.09, 2.93, 2.03], ["O", 3.12, -0.57, 2.0], ["O", -3.06, 0.86, -2.03], ["O", -0.85, -3.1, -2.06], ["La", 1.04, -1.67, -3.29], ["La", -0.94, 1.73, -3.3]], "-2": [["O", 1.05, -1.74, 0.15], ["O", -1.01, 1.76, 0.18], ["O", -0.96, -0.57, 1.83], ["O", 1.09, 0.65, -1.83], ["La", 1.04, 2.82, -0.39], ["La", 2.97, -0.5, -0.43], ["La", -0.95, 1.66, 2.64], ["La", 1.0, -1.65, 2.63], ["O", 3.1, 1.78, 0.21], ["O", -3.15, -1.79, 0.23], ["O", 3.02, -0.59, 2.02], ["O", 0.98, 2.9, 2.06], ["La", 0.94, -1.72, -3.31], ["La", -1.01, 1.69, -3.32], ["O", -0.92, -3.15, -2.06], ["O", -3.22, 0.74, -2.05]], "-3": [["O", -1.15, 1.77, -0.02], ["O", 1.02, -1.85, -0.02], ["O", -1.06, -0.65, 1.76], ["O", 1.04, 0.64, -1.91], ["La", 0.94, 2.76, -0.47], ["La", 2.88, -0.5, -0.51], ["La", -1.02, 1.59, 2.42], ["La", 0.95, -1.65, 2.43], ["O", 3.05, 1.8, 0.11], ["O", 3.01, -0.6, 1.93], ["O", 0.88, 2.92, 1.98], ["O", -3.23, -1.83, 0.15], ["La", 0.85, -1.76, -3.35], ["La", -1.07, 1.67, -3.37], ["O", -1.0, -3.17, -2.17], ["O", -3.33, 0.67, -2.15]]}}}, "notes": {"on all the methods": ["Charges from +5 to −3 were calculated, in a supercell of 60 atoms whose images lie 10.0 Å apart. There, at one mean-value k-point, away from Γ, VASP relaxed 171 defect structures with PBEsol, and then, with r²SCAN, the best at each charge that the defect held. A relaxation stops, often at its first step in the second functional, once it is predicted to gain under 4 meV more in the first or 8 meV in the second (16 after its first step), and that gain is counted. One that runs out of steps may have up to 50 meV left. The size correction (after Kumagai and Oba) uses a static permittivity of 26 to 27 by axis. Of the structures in PBEsol, 100 began from random distortions, at charges of +5, +4, +3, +2, +1, 0, −1, −2 and −3, and three of these came to no usable end. Where PBEsol left other forms near the best there, the lowest few were relaxed in r²SCAN too. Last, 16 in PBEsol began from the best structure of a nearby charge. That stage found no clearly lower state that is counted.", "No charge more positive than +5 was calculated, though it may reach one, so a level may be missing, and the formation energy too high.", "Only the nearest neighbours are listed, so longer bonds may be left out.", "Every value leaves out spin–orbit coupling, which in r²SCAN hardly changes the host's gap.", "The host was relaxed with its symmetry kept. On a coarser k-mesh that both codes took, VASP's gap with the supercell's PAW files differs from our DFT code's in HSE06 by +0.012 eV (+0.2%), and in DD-RSH-CAM by +0.013 eV (+0.2%).", "DD-RSH-CAM's share of exact exchange comes from the electronic permittivity in r²SCAN, and wasn't made self-consistent. Fitted to the screening in the random-phase approximation on r²SCAN's bands, its inverse range is 1.44 Å⁻¹.", "The search can still miss a lower structure. In 91 settled defects of a random sample, twelve further random starting structures at each charge that they held lowered the least energy at some Fermi level by over 0.1 eV in 11, in r²SCAN's first supercell. The median of those falls was 0.4 eV (17% of the gap), and the largest 1.9 eV. Counting unstable charges too, 27 of 424 states fell by over 0.1 eV. This record's values include no such further random structures.", "To scale any error here, 0.1 eV is 1.9% of this crystal's gap in HSE06. The tests and other runs of ours that the methods' notes cite mostly used earlier builds of the programs."], "on r²SCAN": ["Aligned by the mean electrostatic potential, HSE06's valence-band top lies 0.69 eV below r²SCAN's, and its conduction-band bottom 0.35 eV above r²SCAN's, whose gap is 4.24 eV with the supercell's settings. Unless it is said below, a deep level stays put while those edges move, so its depth changes by that edge's shift.", "With r²SCAN, VASP also relaxed the states that are stable or nearly so in a larger supercell, of 120 atoms whose images lie 13.6 Å apart, and corrected them likewise. That changed their energies by −0.15 eV at +5, −0.18 eV at +3, −0.11 eV at +2, −0.16 eV at +1, +0.04 eV at 0, +0.05 eV at −1, +0.05 eV at −2 and +0.10 eV at −3. One more state was run in that cell, but at a charge of +4, not every run there finished and came to rest, so its energy is less sure. The results include those changes, while the structures and the relaxation that follows a capture are the first cell's. Any other charge takes the change of the nearest one that was repeated. Counting from the valence-band top, the first cell alone gave (+5/+3) at 0.62 eV; (+3/+2) at 0.80 eV; (+2/0) at 2.13 eV; (0/−1) at 3.14 eV; (−1/−2) at 3.73 eV; (−2/−3) at 4.07 eV. Not all of that is settled.", "The level (+2/0) takes more than one electron at once (negative U), and there the charge +1 lies 0.14 eV higher.", "At a charge of −1, with two unpaired electrons and 85% of the atoms' spin on one Ru, it has 4 O at 1.95 to 2.16 Å, where La had 7 O at 2.37 to 2.73 Å (of which 3 O are now 3.53 to 3.82 Å away), and lies 1.1 Å off the site. At a charge of −2, with one unpaired electron and 86% of the atoms' spin on one Ru, it has 4 O at 2.03 to 2.23 Å, where La had 7 O at 2.37 to 2.73 Å (of which 3 O are now 3.63 to 3.88 Å away), and lies 1.2 Å off the site. At a charge of 0, with three unpaired electrons and 81% of the atoms' spin on one Ru, it has 4 O at 1.94 to 1.99 Å, where La had 7 O at 2.37 to 2.73 Å (of which 3 O are now 3.39 to 3.75 Å away), and lies 1.0 Å off the site. At a charge of +2, with three unpaired electrons and 76% of the atoms' spin on one Ru, it has 6 O at 2.00 to 2.04 Å, where La had 7 O at 2.37 to 2.73 Å (of which 1 O is now 3.81 Å away), and lies 0.3 Å off the site, and one O atom has moved 1.1 Å away from the defect's site.", "At a charge of +2 the defect can capture an electron from the conduction-band bottom, which frees 2.94 eV. The atoms then move, by 1.9 amu^½ Å in mass-weighted distance, and give 0.86 eV to phonons, so the emission peaks at 2.08 eV. Of that relaxation, 0.36 eV is the correction for the cell's size, mostly for the ions' polarisation beyond it. The motion and its forces are only those within the cell. By the forces that set off that motion, the phonons' mean energy is 62 meV, and so the Huang–Rhys factor is 14. That makes the band 0.54 eV wide at half its height in the cold, and 0.60 eV at 300 K. The two states' parabolas cross 1.3 eV up, which is the classical barrier to capture without light. Any error in HSE06's gap passes into these energies. This capture is at the level (+2/+1), 2.34 eV above the valence-band top and 2.94 eV below the conduction-band bottom. That isn't among the levels above, since the state at a charge of +1 misses being stable by 0.14 eV where it comes nearest. In that state, with two unpaired electrons and 84% of the atoms' spin on one Ru, it has 6 O at 2.08 to 2.12 Å, where La had 7 O at 2.37 to 2.73 Å (of which 1 O is now 3.83 Å away), and lies 0.3 Å off the site, and one O atom has moved 1.1 Å away from the defect's site. Stiff modes rule the phonons' mean energy, so the Huang–Rhys factor is a lower bound. This isn't the light of a transition within Ru's own d or f shells, which wasn't calculated. In our tests of an earlier version of this method in GaN, emission peaks were 0.15 to 0.9 eV too low, or 4 to 26% of its gap.", "Where Ru has a partly filled d or f shell, its levels are less sure, since r²SCAN misplaces such a shell. Much of the conduction-band bottom lies on La, whose 4f levels r²SCAN misplaces, so the defect's levels are less sure than usual. At a charge of +5 the correction for the cell's size is 1.0 eV. It takes the charge as a point, and hasn't been tested here at so high a charge, so what rests on that state is less sure than usual.", "At a charge of +5, some of the holes are in a bond between the host's own O atoms. In r²SCAN the lowest such bond that we found in the perfect crystal, calculated likewise, has its own level (+2/0) 0.62 eV above the valence-band top. The defect's state in r²SCAN lies about as low as it would with such holes in such bonds far away, so they are taken as the host's, and that method counts no charge from +5 up. Whether a charge more positive than +3 is stable isn't known, since that turns on an energy that this method can't give.", "These numbers aren't settled, and are only for information. With the Fermi level at the valence-band top, the formation energy came out at 1.44 eV at a charge of +5 and 2.12 eV at +4. Counted from the valence-band top, the runs put the level (+5/+3) at 0.60 eV.", "Its structure at a charge of +3 isn't described here, and may differ by bonds that are broken or made. HSE06 often makes so wide a gap too narrow, by a few tenths of an eV or, in the widest, by over 2 eV, so levels may lie further from one edge or both than is given, and one just inside the true gap may be missed. The edges' error also passes into the formation energies of charged states, and of those with a shallow or localised carrier.", "The formation energies count from the elements at 0 K, and not from a real growth, since a compound that limits that is held out so that predictions can be checked on it. So they don't tell how readily the defect forms, and may be below zero."], "on HSE06": ["Our DFT code then relaxed the perfect cell and eleven of the defect's structures in HSE06, on the same lattice. The perfect cell's atoms moved by up to 0.01 Å, which gained 0.01 eV, and the defect's structures were given the same moves beforehand. The valence-band top and the gap of 5.23 eV are HSE06's by our DFT code for the crystal's own cell, whose atoms were relaxed likewise, but on a k-mesh and with its symmetry kept. That narrowed the gap by 0.05 eV.", "At a charge of +5, some of the holes are in a bond between the host's own O atoms. In HSE06 the lowest such bond that we found in the perfect crystal, calculated likewise, has its own level (+2/0) 0.79 eV above the valence-band top. The defect's state in HSE06 lies 0.08 eV higher than it would with such holes in such bonds far away, so they are taken as the host's, and that method counts no charge from +5 up. Whether a charge more positive than +3 is stable isn't known.", "At each structure's end our DFT code searched for a lower electronic state, with the net spin free. The atoms were held in that search, so it can miss a state that is lower only once they have moved. For the states that count it found none more than 0.03 eV lower.", "With r²SCAN, VASP also relaxed the states that are stable or nearly so in a larger supercell, of 120 atoms whose images lie 13.6 Å apart, and corrected them likewise. That changed their energies by −0.15 eV at +5, −0.18 eV at +3, −0.11 eV at +2, −0.16 eV at +1, +0.04 eV at 0, +0.05 eV at −1, +0.05 eV at −2 and +0.10 eV at −3. One more state was run in that cell, but at a charge of +4, not every run there finished and came to rest, so its energy is less sure. HSE06 wasn't run in that cell, and its energies at those charges are given the same changes. Any other charge takes the change of the nearest one that was repeated.", "As the Fermi level rises through the gap, the defect's charge seems to go from +5 to +3, then +2, then 0, then −1, then −2, then −3. (+5/+3) isn't settled, and came out 0.75 eV above the valence-band top and 4.49 eV below the conduction-band bottom. It takes more than one electron at once (negative U), and there the charge +4 lies 0.77 eV higher. (+3/+2) lies 0.79 eV above the valence-band top and 4.44 eV below the conduction-band bottom. (+2/0) lies 2.03 eV above the valence-band top and 3.20 eV below the conduction-band bottom. It takes more than one electron at once, but there the charge +1 lies 0.10 eV higher, so near that a negative U isn't shown. (0/−1) lies 3.06 eV above the valence-band top and 2.18 eV below the conduction-band bottom. (−1/−2) lies 3.79 eV above the valence-band top and 1.45 eV below the conduction-band bottom. (−2/−3) lies 4.22 eV above the valence-band top and 1.01 eV below the conduction-band bottom.", "Counting from the valence-band top, the study from r²SCAN's energies, in HSE06's gap of 5.28 eV on r²SCAN's structure, has (+5/+3) at 0.61 eV; (+3/+2) at 0.87 eV; (+2/0) at 2.20 eV; (0/−1) at 3.14 eV; (−1/−2) at 3.74 eV; (−2/−3) at 4.11 eV. Not all of that study's levels are settled.", "At a charge of −1, with two unpaired electrons and 81% of the atoms' spin on one Ru, it has 4 O at 1.94 to 2.15 Å, where La had 7 O at 2.36 to 2.73 Å (of which 3 O are now 3.57 to 3.85 Å away), and lies 1.1 Å off the site. At a charge of 0, with three unpaired electrons and 76% of the atoms' spin on one Ru, it has 4 O at 1.93 to 1.98 Å, where La had 7 O at 2.36 to 2.73 Å (of which 3 O are now 3.44 to 3.80 Å away), and lies 1.0 Å off the site. At a charge of −2, with one unpaired electron and 84% of the atoms' spin on one Ru, it has 4 O at 2.03 to 2.24 Å, where La had 7 O at 2.36 to 2.73 Å (of which 3 O are now 3.68 to 3.91 Å away), and lies 1.2 Å off the site. At a charge of +2, with three unpaired electrons and 72% of the atoms' spin on one Ru, it has 6 O at 1.99 to 2.02 Å, where La had 7 O at 2.36 to 2.73 Å (of which 1 O is now 3.82 Å away), and lies 0.3 Å off the site, and one O atom has moved 1.1 Å away from the defect's site.", "The defect's own relaxation in HSE06 gained 0.35 eV at +5, 0.18 eV at +4, 0.06 eV at +3, 0.05 eV at +2, 0.03 eV at +1, 0.02 eV at 0, 0.01 eV at −1, 0.02 eV at −2 and 0.02 eV at −3.", "At a charge of −1 the defect can capture a hole from the valence-band top, which frees 3.06 eV. The atoms then move, by 2.5 amu^½ Å in mass-weighted distance, and give 1.03 eV to phonons, so the emission peaks at 2.03 eV. Of that relaxation, 0.37 eV is the correction for the cell's size, mostly for the ions' polarisation beyond it. The motion and its forces are only those within the cell. By the forces that set off that motion, the phonons' mean energy is 56 meV, and so the Huang–Rhys factor is 19. That makes the band 0.56 eV wide at half its height in the cold, and 0.63 eV at 300 K. The two states' parabolas cross 1.00 eV up, which is the classical barrier to capture without light. Any error in HSE06's gap passes into these energies. Stiff modes rule the phonons' mean energy, so the Huang–Rhys factor is a lower bound. This isn't the light of a transition within Ru's own d or f shells, which wasn't calculated. This hybrid's light, as it's calculated here, wasn't checked against measurement.", "Where Ru has a partly filled d or f shell, its levels are less sure, since its starting structures and spins come from semilocal functionals, and a hybrid too can misplace such a shell. Much of the conduction-band bottom lies on La, whose 4f levels r²SCAN misplaces, so the defect's levels are less sure than usual. At a charge of +5 the correction for the cell's size is 1.2 eV. It takes the charge as a point, and hasn't been tested here at so high a charge, so what rests on that state is less sure than usual.", "HSE06 often makes so wide a gap too narrow, by a few tenths of an eV or, in the widest, by over 2 eV, so levels may lie further from one edge or both than is given, and one just inside the true gap may be missed.", "The search can miss holes that are trapped on separate anions, and the hybrid was given a further start for them only where its notes say so, on one choice of atoms. So a state with several holes may lie lower than any here, by some tenths of an eV or more, which would move or add levels on the valence band's side."], "on DD-RSH-CAM": ["Our DFT code then relaxed the perfect cell and eleven of the defect's structures in DD-RSH-CAM, on the same lattice. The perfect cell's atoms moved by up to 0.01 Å, which gained 0.03 eV, and the defect's structures were given the same moves beforehand. The valence-band top and the gap of 6.23 eV are DD-RSH-CAM's by our DFT code for the crystal's own cell, whose atoms were relaxed likewise, but on a k-mesh and with its symmetry kept. That narrowed the gap by 0.07 eV. DD-RSH-CAM's share of exact exchange falls from 100% at short range to 22% at long range, which is the inverse of the crystal's electronic permittivity, and is half way between at 0.3 Å.", "At each structure's end our DFT code searched for a lower electronic state, with the net spin free. The atoms were held in that search, so it can miss a state that is lower only once they have moved. For the states that count it found none more than 0.03 eV lower.", "With r²SCAN, VASP also relaxed the states that are stable or nearly so in a larger supercell, of 120 atoms whose images lie 13.6 Å apart, and corrected them likewise. That changed their energies by −0.15 eV at +5, −0.18 eV at +3, −0.11 eV at +2, −0.16 eV at +1, +0.04 eV at 0, +0.05 eV at −1, +0.05 eV at −2 and +0.10 eV at −3. One more state was run in that cell, but at a charge of +4, not every run there finished and came to rest, so its energy is less sure. DD-RSH-CAM wasn't run in that cell, and its energies at those charges are given the same changes. Any other charge takes the change of the nearest one that was repeated.", "As the Fermi level rises through the gap, the defect's charge goes from +5 to +2, then 0, then −1, then −2, then −3. (+5/+2) lies 1.53 eV above the valence-band top and 4.71 eV below the conduction-band bottom. It takes more than one electron at once (negative U), and there the charge +4 lies 1.28 eV higher and +3 lies 0.40 eV higher. (+2/0) lies 2.55 eV above the valence-band top and 3.68 eV below the conduction-band bottom. It takes more than one electron at once (negative U), and there the charge +1 lies 0.20 eV higher. (0/−1) lies 3.87 eV above the valence-band top and 2.36 eV below the conduction-band bottom. (−1/−2) lies 4.60 eV above the valence-band top and 1.63 eV below the conduction-band bottom. (−2/−3) lies 5.11 eV above the valence-band top and 1.12 eV below the conduction-band bottom.", "Counting from the valence-band top, the study from r²SCAN's energies, in HSE06's gap of 5.3 eV, has (+5/+3) at 0.61 eV; (+3/+2) at 0.87 eV; (+2/0) at 2.20 eV; (0/−1) at 3.14 eV; (−1/−2) at 3.74 eV; (−2/−3) at 4.11 eV. That puts (+5/+3) 4.68 eV, (+3/+2) 4.41 eV, (+2/0) 3.08 eV, (0/−1) 2.14 eV, (−1/−2) 1.54 eV and (−2/−3) 1.17 eV below HSE06's conduction-band bottom. Not all of that study's levels are settled.", "At a charge of −1, with two unpaired electrons and 83% of the atoms' spin on one Ru, it has 4 O at 1.95 to 2.14 Å, where La had 7 O at 2.36 to 2.73 Å (of which 3 O are now 3.58 to 3.85 Å away), and lies 1.1 Å off the site. At a charge of 0, with three unpaired electrons and 79% of the atoms' spin on one Ru, it has 4 O at 1.93 to 1.97 Å, where La had 7 O at 2.36 to 2.73 Å (of which 3 O are now 3.45 to 3.79 Å away), and lies 1.0 Å off the site. At a charge of −2, with one unpaired electron and 85% of the atoms' spin on one Ru, it has 4 O at 2.04 to 2.25 Å, where La had 7 O at 2.36 to 2.73 Å (of which 3 O are now 3.68 to 3.91 Å away), and lies 1.2 Å off the site. At a charge of +2, with three unpaired electrons and 77% of the atoms' spin on one Ru, it has 6 O at 1.99 Å, where La had 7 O at 2.36 to 2.73 Å (of which 1 O is now 3.84 Å away), and lies 0.3 Å off the site, and one O atom has moved 1.1 Å away from the defect's site.", "The defect's own relaxation in DD-RSH-CAM gained 0.82 eV at +5, 0.53 eV at +4, 0.19 eV at +3, 0.12 eV at +2, 0.08 eV at +1, 0.04 eV at 0, 0.03 eV at −1, 0.04 eV at −2 and 0.06 eV at −3.", "The following capture's numbers are only for information, and aren't settled, since one of its two states isn't counted as stable. At a charge of +2 the defect can capture an electron from the conduction-band bottom, which frees 3.48 eV. The atoms then move, by 1.9 amu^½ Å in mass-weighted distance, and give 0.95 eV to phonons, so the emission peaks at 2.53 eV. Of that relaxation, 0.38 eV is the correction for the cell's size, mostly for the ions' polarisation beyond it. The motion and its forces are only those within the cell. By the forces that set off that motion, the phonons' mean energy is 68 meV, and so the Huang–Rhys factor is 14. That makes the band 0.60 eV wide at half its height in the cold, and 0.64 eV at 300 K. The two states' parabolas cross 1.7 eV up, which is the classical barrier to capture without light. Any error in DD-RSH-CAM's gap passes into these energies. This capture is at the level (+2/+1), 2.75 eV above the valence-band top and 3.48 eV below the conduction-band bottom. That isn't among the levels above, since the state at a charge of +1 misses being stable by 0.20 eV where it comes nearest. In that state, with two unpaired electrons and 85% of the atoms' spin on one Ru, it has 6 O at 2.06 Å, where La had 7 O at 2.36 to 2.73 Å (of which 1 O is now 3.84 Å away), and lies 0.3 Å off the site, and one O atom has moved 1.1 Å away from the defect's site.", "Where Ru has a partly filled d or f shell, its levels are less sure, since its starting structures and spins come from semilocal functionals, and a hybrid too can misplace such a shell. Much of the conduction-band bottom lies on La, whose 4f levels r²SCAN misplaces, so the defect's levels are less sure than usual. At a charge of +5 the correction for the cell's size is 1.2 eV. It takes the charge as a point, and hasn't been tested here at so high a charge, so what rests on that state is less sure than usual.", "In the study in r²SCAN, the last hole at a charge of +5 is bound hardly more deeply, if at all, than one that traps itself in the perfect crystal, which gains 0.55 eV with its self-interaction avoided. So it may belong or pass to the host, and that charge may not be stable. In our tests on oxides of Zn, Cd or main-group metals, DD-RSH-CAM's gap was usually wider than the measured one, in nine of them by 0.7 eV on average. So this gap may be too wide, and levels may lie nearer one edge or both than is given.", "The search can miss holes that are trapped on separate anions, and the hybrid was given a further start for them only where its notes say so, on one choice of atoms. So a state with several holes may lie lower than any here, by some tenths of an eV or more, which would move or add levels on the valence band's side.", "At a charge of +5, some of the holes are in a bond between the host's own O atoms. In DD-RSH-CAM the lowest such bond that we found in the perfect crystal, calculated likewise, has its own level (+2/0) 1.58 eV above the valence-band top. To move two of the defect's holes into one far away would cost 0.29 eV at +5."]}, "run_times": ["HSE06 single point, with a search for lower states, in our DFT code, 2 runs (60 atoms): 315 to 705 s each on 8 vCPUs (AMD EPYC).", "HSE06 relaxation, with a search for lower states, in our DFT code, 12 runs (60 atoms): 194 to 6,487 s each on 8 vCPUs (AMD EPYC, Intel Xeon).", "HSE06 band edges of the host in our DFT code (5 atoms): 12 s on 16 vCPUs (AMD EPYC).", "HSE06 relaxation of the host's own cell in our DFT code (5 atoms): 23 s on 8 vCPUs (AMD EPYC).", "HSE06 band edges of the host in our DFT code (5 atoms): 26 s on 8 vCPUs (AMD EPYC).", "DD-RSH-CAM single point, with a search for lower states, in our DFT code, 2 runs (60 atoms): 382 to 2,182 s each on 8 vCPUs (AMD EPYC).", "DD-RSH-CAM relaxation, with a search for lower states, in our DFT code, 13 runs (60 atoms): 399 to 13,588 s each on 8 vCPUs (AMD EPYC, Intel Xeon).", "DD-RSH-CAM band edges of the host in our DFT code (5 atoms): 14 s on 16 vCPUs (AMD EPYC).", "DD-RSH-CAM relaxation of the host's own cell in our DFT code (5 atoms): 40 s on 8 vCPUs (Intel Xeon).", "DD-RSH-CAM band edges of the host in our DFT code (5 atoms): 98 s on 8 vCPUs (Intel Xeon).", "HSE06 single point of a reference in our DFT code, 2 runs (2 to 4 atoms): 45 to 67 s each on 8 vCPUs (AMD EPYC).", "r²SCAN single point, with a search for lower states, in our DFT code, 8 runs (60 atoms): 45 to 296 s each on 8 vCPUs (AMD EPYC, Intel Xeon).", "r²SCAN single point of a reference in our DFT code, 2 runs (2 to 4 atoms): 5 to 10 s each on 8 vCPUs (AMD EPYC).", "G₀W₀ of the host in our DFT code (5 atoms): 14 s on 16 vCPUs (AMD EPYC).", "G₀W₀ of a doped supercell in our DFT code (60 atoms): 226 s on 16 vCPUs (Intel Xeon)."]}